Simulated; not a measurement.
{"formula": "MnNi4Zn3", "space_group": "R-3m", "property": "magnetic moments under pressure", "method": {"name": "r²SCAN, from cells of slightly less and more volume with the shape and atoms relaxed, at 0 K", "program": "dft", "known_error": "In our tests of r²SCAN on three strongly magnetic metals, the net moment's fall with pressure was within 12% of the measured one in two of them, but three times too small in YFe₂, and in 29 crystals whose d ln m/d ln V was 1 or more, another meta-GGA found no magnetic order in half, and typically differed by a factor of two in the rest."}, "notes": ["The remaining notes are on the crystal's structure and ground state.", "r²SCAN can give a metal moments that are too large, or that the real one lacks, and can choose the wrong order."], "values": {"log_moment_slope_with_log_volume": 0.57, "hydrostatic_bulk_modulus_GPa": 163}, "structure": {"cell": {"a": 4.051, "c": 19.844}, "sites": [["Mn", "3a", 0, 0, 0], ["Ni", "6c", 0, 0, 0.1257], ["Ni", "6c", 0, 0, 0.376], ["Zn", "3b", 0, 0, 0.5], ["Zn", "6c", 0, 0, 0.2511]], "relaxed_in": "r²SCAN", "starting_structure": "a calculated one from the Alexandria database"}, "ground_state": {"method": "r²SCAN", "program": "dft", "energy_above_hull_meV_per_atom": 16, "magnetic_order": "ferromagnetic"}, "notes_on_the_results": {"notes": ["With 2% less and more volume (steps of 0.02 in ln V), and the shape and atoms relaxed, in the same magnetic order, the pressure changes by +3.42 and −3.11 GPa, which is a bulk modulus of 163 GPa. Each 1% of volume changes a by 0.33% and c by 0.34%.", "The integral of the spin density's size, which is 0.77 μB per atom, changes by −1.13% when squeezed and by +1.13% when stretched, so d ln m/d ln V is 0.57. The net moment changes by −0.047 and +0.047 μB per formula unit."]}, "run_times": {"this_property": ["r²SCAN relaxation in a fixed cell, 5 runs (8 atoms, 864 k-points, spin-polarised): from 12 s to 25 s (both of those: 3 steps) on 16 vCPUs (AMD EPYC), summing to 81 s."]}}